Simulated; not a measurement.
{"material": "amorphous La₂Si₂O₇ on monolayer WSe₂", "family": "amorphous insulators on monolayer channels", "design": {"channel": "WSe2", "host": "Si", "guest": "La", "share": 0.5, "nitrogen": 0}, "what": "one periodic stack of amorphous La₂Si₂O₇ and monolayer WSe₂, with two interfaces", "formula": "La22W12H8O81Se24Si22", "method": "A stack is periodic, with one perfect trigonal prismatic sheet of 12 formula units between the two faces of a film of the insulator. The film was melted and quenched alone by the learned potential PET-MAD, with every mass set to 25 u, and four hydrogens on each face, which extra anions balance (two H₂O in an oxide). Restraints kept it within 21 Å, the anions apart, and each hydrogen on an anion near its face. That potential, with D3's dispersion, laid the sheet on the film and set the stack's height. Then r²SCAN+rVV10 relaxed its atoms for up to about eight steps at Γ, and r²SCAN at one other k-point lined up the sheet and the film's middle by the potentials at their atoms. The insulator's edges are medians over 6 cells of the glass alone, which PET-MAD quenched and r²SCAN relaxed. They are from PBE0 with 1/ε∞ of exact exchange, in one snapshot of PET-MAD's zero-point and 300 K vibrations. The sheet is cut from the 2H crystal, as r²SCAN+rVV10 relaxes that. Its edges are the free sheet's in HSE06, each moved as spin–orbit coupling moves r²SCAN's. The code is our DFT code, but for the crystal, the spin–orbit shifts and the glass's ε∞, which are VASP's.", "check_against_measurements": {"summary": "This method failed its check, against 20 barriers for holes by photoemission on MoS₂ and WS₂ of one or more layers. A change of insulator was 1.31 eV off (root mean square), where 0.5 was allowed and predicting no change gives 1.28. The values were 1.0 eV off, and the worst, one each of TiO₂ and ZnO, 2.5 eV. Three changes of channel on silica were 0.95 eV off, against 0.57. Six conduction edges by internal photoemission were from 0.4 eV too low to 1.4 eV too high. These figures are from before hydrogen was tethered to the anions in the melt. The channel's gap, which the barrier for electrons subtracts, is unchecked, as are the density, the permittivity and the bonds.", "properties": {}}, "caveats": ["The barriers rest on the dipoles of the film's faces, which the potential and the assumed amount of hydrogen set, and the standard errors leave that out. The potential feels no long-range field, and nothing keeps a film unpolarised. So a stack's barriers are for the film's middle, between faces whose own can differ by 2 eV. An insulator that is grown on a sheet may meet it quite differently, and its screening of the sheet's gap isn't included.", "A stack has a gap if r²SCAN gives it over 0.3 eV at its one k-point. The others are averaged in, and the mean is unsound if they are the majority.", "By our own rule, a cell is partly crystallised if its cations' strongest Bragg peak is over half a perfect crystal's. Glassy ones have 0.15 to 0.4 of it, and some lie between.", "The hybrid's gaps of these glasses can miss those of real films by about 2 eV either way. Silica's is 9.9 eV against a measured 8.9 (Afanas'ev and Stesmans, 2000).", "The quick quench leaves defects in some films, such as molecules of water, or silicon with under four anions."], "against_photoemission": "This very pair wasn't compared. In the check's SiO₂ on multilayer WSe₂, the insulator's conduction edge over the channel's valence edge is 0.41 eV below one group's measured value. This design may miss by another amount.", "this_stack": {"electron_barrier_ev": 2.903, "hole_barrier_ev": 2.087, "r2scan_gap_at_one_k_point_ev": 2.032}, "mean_of_all_stacks": {"electron_barrier_ev": 2.345, "hole_barrier_ev": 2.643, "percent_with_a_gap": 100.0}, "partly_crystallised": false, "strongest_bragg_peak_of_the_cations": 0.2, "closest_pair_across_without_hydrogen": {"atoms": "Se–O", "angstrom": 3.01}, "hydrogens_on_no_anion": 0, "oxygens_with_two_or_more_hydrogens": 1, "silicons_with_under_four_anions": 0, "quench_ps": 14.7, "structure_from_learned_potential": {"lattice_angstrom": [[11.424, 0.0, 0.0], [-5.712, 9.894, 0.0], [0.0, 0.0, 26.408]], "sites_fractional": [["W", 0.163, 0.6874, 0.0682], ["Se", 0.8269, 0.3549, 0.0052], ["Se", 0.8271, 0.3529, 0.1297], ["W", 0.328, 0.0213, 0.0672], ["Se", 0.9946, 0.6894, 0.0077], ["Se", 0.9954, 0.6884, 0.1311], ["W", 0.1617, 0.1877, 0.0664], ["Se", 0.8289, 0.854, 0.0042], ["Se", 0.8272, 0.8545, 0.1306], ["W", 0.3285, 0.5203, 0.0669], ["Se", 0.9946, 0.1878, 0.0034], ["Se", 0.9954, 0.1877, 0.1288], ["W", 0.4951, 0.8526, 0.0665], ["Se", 0.1614, 0.5208, 0.0045], ["Se", 0.1616, 0.5192, 0.1303], ["W", 0.4946, 0.3539, 0.0673], ["Se", 0.1612, 0.0206, 0.004], ["Se", 0.1625, 0.0228, 0.1304], ["W", 0.6618, 0.687, 0.067], ["Se", 0.3289, 0.3541, 0.0037], ["Se", 0.3274, 0.3537, 0.13], ["W", 0.8292, 0.0206, 0.0668], ["Se", 0.4952, 0.686, 0.0036], ["Se", 0.4948, 0.6869, 0.1299], ["W", 0.6596, 0.1866, 0.0672], ["Se", 0.3277, 0.8535, 0.0045], ["Se", 0.3311, 0.8553, 0.1301], ["W", 0.826, 0.5206, 0.0685], ["Se", 0.4943, 0.1873, 0.004], ["Se", 0.4943, 0.1866, 0.1306], ["W", 0.9953, 0.8569, 0.0682], ["Se", 0.6619, 0.52, 0.0042], ["Se", 0.6595, 0.5208, 0.1309], ["W", 0.9952, 0.3539, 0.0668], ["Se", 0.6619, 0.0214, 0.0043], ["Se", 0.6614, 0.019, 0.1291], ["La", 0.3728, 0.5935, 0.4977], ["O", 0.2148, 0.7011, 0.7059], ["Si", 0.9615, 0.0522, 0.6985], ["La", 0.6359, 0.4137, 0.7928], ["La", 0.1194, 0.587, 0.7753], ["O", 0.4559, 0.4511, 0.7921], ["O", 0.9972, 0.333, 0.8008], ["O", 0.9359, 0.9719, 0.3743], ["O", 0.5241, 0.801, 0.2647], ["O", 0.3545, 0.2903, 0.6329], ["O", 0.3983, 0.9793, 0.4123], ["O", 0.1749, 0.8483, 0.884], ["Si", 0.8085, 0.4679, 0.6779], ["O", 0.7817, 0.7072, 0.5074], ["O", 0.2298, 0.0281, 0.5239], ["O", 0.6351, 0.8662, 0.6397], ["O", 0.0595, 0.7883, 0.7675], ["Si", 0.3446, 0.8209, 0.3974], ["Si", 0.4462, 0.5841, 0.7776], ["O", 0.6622, 0.4224, 0.7058], ["O", 0.7483, 0.632, 0.412], ["La", 0.9235, 0.317, 0.4729], ["O", 0.5125, 0.0325, 0.8617], ["O", 0.9011, 0.4487, 0.7203], ["O", 0.8041, 0.1082, 0.4054], ["O", 0.6187, 0.1071, 0.3402], ["Si", 0.5455, 0.781, 0.3231], ["O", 0.5647, 0.6576, 0.3441], ["O", 0.1863, 0.605, 0.8661], ["Si", 0.5275, 0.8301, 0.5945], ["La", 0.2421, 0.2061, 0.4733], ["La", 0.4433, 0.8462, 0.7149], ["La", 0.0096, 0.5799, 0.9016], ["O", 0.8159, 0.9324, 0.4645], ["O", 0.2691, 0.1491, 0.3827], ["Si", 0.9209, 0.7217, 0.7997], ["O", 0.1565, 0.1468, 0.2912], ["O", 0.6297, 0.1161, 0.6808], ["O", 0.6813, 0.4568, 0.4945], ["O", 0.374, 0.3756, 0.5374], ["O", 0.8731, 0.0505, 0.2273], ["O", 0.1115, 0.9226, 0.3187], ["O", 0.2631, 0.7232, 0.5395], ["O", 0.8085, 0.6986, 0.3209], ["La", 0.4772, 0.1911, 0.6839], ["O", 0.5273, 0.5541, 0.4596], ["Si", 0.1168, 0.3639, 0.5639], ["O", 0.5742, 0.5206, 0.6099], ["O", 0.9207, 0.9013, 0.6828], ["Si", 0.8424, 0.1652, 0.2475], ["O", 0.3399, 0.8132, 0.7954], ["Si", 0.1915, 0.1891, 0.6329], ["O", 0.6503, 0.8615, 0.8943], ["O", 0.1325, 0.1646, 0.6906], ["O", 0.7871, 0.376, 0.6279], ["La", 0.001, 0.7649, 0.3865], ["O", 0.4463, 0.2112, 0.7661], ["O", 0.0327, 0.1696, 0.444], ["O", 0.0116, 0.8683, 0.4601], ["O", 0.9327, 0.3586, 0.8976], ["O", 0.7807, 0.6938, 0.7737], ["La", 0.1023, 0.804, 0.674], ["La", 0.823, 0.2126, 0.7377], ["O", 0.5978, 0.439, 0.3491], ["O", 0.1599, 0.0395, 0.6157], ["O", 0.3817, 0.769, 0.4489], ["O", 0.2321, 0.5073, 0.5881], ["La", 0.1888, 0.279, 0.7936], ["La", 0.4827, 0.9843, 0.2624], ["O", 0.8982, 0.5819, 0.8256], ["Si", 0.8929, 0.8647, 0.4936], ["O", 0.1531, 0.3722, 0.5039], ["Si", 0.6721, 0.5999, 0.3532], ["O", 0.061, 0.2177, 0.8677], ["Si", 0.6498, 0.0987, 0.8299], ["O", 0.5312, 0.2873, 0.5692], ["O", 0.8652, 0.1598, 0.3103], ["O", 0.3727, 0.1004, 0.3039], ["O", 0.5138, 0.6969, 0.8224], ["O", 0.0536, 0.8015, 0.5775], ["O", 0.0933, 0.6186, 0.6175], ["O", 0.7966, 0.1213, 0.854], ["O", 0.8924, 0.125, 0.6671], ["O", 0.3774, 0.754, 0.6254], ["O", 0.5303, 0.7336, 0.552], ["La", 0.5081, 0.2148, 0.3781], ["Si", 0.5949, 0.2964, 0.5119], ["La", 0.4032, 0.7848, 0.873], ["O", 0.9602, 0.5152, 0.4826], ["Si", 0.7386, 0.0768, 0.3486], ["La", 0.303, 0.9956, 0.8018], ["Si", 0.9503, 0.2626, 0.8582], ["O", 0.6913, 0.1352, 0.2363], ["O", 0.4297, 0.8028, 0.3506], ["O", 0.1868, 0.7445, 0.384], ["La", 0.7506, 0.8782, 0.8162], ["O", 0.9402, 0.0718, 0.7583], ["Si", 0.2306, 0.0799, 0.3264], ["O", 0.4739, 0.2142, 0.4714], ["La", 0.3858, 0.9434, 0.5029], ["La", 0.6953, 0.6947, 0.6689], ["O", 0.9598, 0.32, 0.2334], ["Si", 0.1024, 0.9527, 0.5623], ["La", 0.9049, 0.9334, 0.29], ["O", 0.1218, 0.2416, 0.5934], ["O", 0.8655, 0.6228, 0.6586], ["O", 0.6925, 0.9179, 0.3374], ["O", 0.2237, 0.8432, 0.2489], ["Si", 0.9034, 0.0419, 0.42], ["O", 0.9701, 0.9617, 0.5427], ["Si", 0.4632, 0.3832, 0.5852], ["O", 0.5421, 0.9692, 0.5697], ["O", 0.9392, 0.8303, 0.8466], ["O", 0.2827, 0.516, 0.771], ["O", 0.3221, 0.9761, 0.7074], ["La", 0.7484, 0.1526, 0.6059], ["O", 0.5262, 0.6695, 0.7267], ["O", 0.9618, 0.331, 0.5644], ["O", 0.2327, 0.1337, 0.8435], ["Si", 0.2354, 0.6536, 0.5948], ["O", 0.639, 0.9973, 0.7825], ["O", 0.6942, 0.2447, 0.8054], ["O", 0.6987, 0.2395, 0.5154], ["La", 0.9133, 0.5627, 0.561], ["Si", 0.6763, 0.5857, 0.4684], ["H", 0.1736, 0.8635, 0.2755], ["H", 0.1902, 0.2424, 0.2915], ["H", 0.9304, 0.3656, 0.2103], ["H", 0.1634, 0.7586, 0.234], ["H", 0.1707, 0.1237, 0.8705], ["H", 0.1976, 0.9101, 0.9121], ["H", 0.0253, 0.8596, 0.8646], ["H", 0.6985, 0.9374, 0.9166]]}, "structure_after_r2scan": {"lattice_angstrom": [[11.424, 0.0, 0.0], [-5.712, 9.894, 0.0], [0.0, 0.0, 26.408]], "sites_fractional": [["W", 0.103, 0.6579, 0.0664], ["Se", 0.7675, 0.3242, 0.002], ["Se", 0.7689, 0.3229, 0.1295], ["W", 0.2687, 0.9914, 0.0657], ["Se", 0.9325, 0.6589, 0.0054], ["Se", 0.9353, 0.6584, 0.1294], ["W", 0.1028, 0.1591, 0.0648], ["Se", 0.77, 0.8248, 0.0019], ["Se", 0.7682, 0.8262, 0.1296], ["W", 0.2704, 0.4916, 0.0656], ["Se", 0.9355, 0.1586, 0.001], ["Se", 0.9353, 0.1576, 0.127], ["W", 0.4359, 0.8236, 0.0651], ["Se", 0.1034, 0.4908, 0.0031], ["Se", 0.1024, 0.4903, 0.1288], ["W", 0.4349, 0.3247, 0.0659], ["Se", 0.1019, 0.9914, 0.0023], ["Se", 0.1033, 0.9941, 0.1293], ["W", 0.6039, 0.659, 0.0656], ["Se", 0.2699, 0.3254, 0.0017], ["Se", 0.268, 0.3245, 0.129], ["W", 0.769, 0.9906, 0.0647], ["Se", 0.4371, 0.6577, 0.0018], ["Se", 0.4366, 0.6583, 0.1288], ["W", 0.6022, 0.1583, 0.0657], ["Se", 0.2689, 0.824, 0.0027], ["Se", 0.2707, 0.8251, 0.1289], ["W", 0.7668, 0.4886, 0.0667], ["Se", 0.4354, 0.1583, 0.0024], ["Se", 0.4355, 0.1578, 0.1291], ["W", 0.9353, 0.8276, 0.0667], ["Se", 0.6023, 0.4906, 0.0027], ["Se", 0.6014, 0.4915, 0.1294], ["W", 0.9344, 0.3243, 0.065], ["Se", 0.6019, 0.9923, 0.0019], ["Se", 0.6016, 0.9898, 0.128], ["La", 0.4236, 0.6124, 0.5068], ["O", 0.24, 0.7395, 0.705], ["Si", 0.9707, 0.0825, 0.6964], ["La", 0.662, 0.457, 0.7945], ["La", 0.1483, 0.6224, 0.7752], ["O", 0.4779, 0.4895, 0.7964], ["O", 0.0237, 0.3721, 0.8012], ["O", 0.9686, 0.9855, 0.3808], ["O", 0.5492, 0.794, 0.269], ["O", 0.3571, 0.2751, 0.6272], ["O", 0.39, 0.9524, 0.4134], ["O", 0.2288, 0.8802, 0.8845], ["Si", 0.8358, 0.5066, 0.6749], ["O", 0.7164, 0.685, 0.5015], ["O", 0.2037, 0.0449, 0.5128], ["O", 0.6469, 0.9231, 0.6417], ["O", 0.0798, 0.826, 0.7671], ["Si", 0.36, 0.7982, 0.4021], ["Si", 0.4705, 0.6168, 0.7722], ["O", 0.6956, 0.4564, 0.7078], ["O", 0.7423, 0.6044, 0.4116], ["La", 0.9538, 0.3353, 0.4698], ["O", 0.5396, 0.0724, 0.8597], ["O", 0.9396, 0.4999, 0.7158], ["O", 0.827, 0.111, 0.4075], ["O", 0.6331, 0.085, 0.3423], ["Si", 0.564, 0.7647, 0.3271], ["O", 0.5814, 0.6354, 0.3409], ["O", 0.2229, 0.6349, 0.8665], ["Si", 0.5381, 0.8573, 0.5966], ["La", 0.2796, 0.2463, 0.4675], ["La", 0.4699, 0.889, 0.7151], ["La", 0.0529, 0.6268, 0.9021], ["O", 0.8323, 0.9337, 0.4673], ["O", 0.2931, 0.1464, 0.3839], ["Si", 0.9463, 0.7517, 0.8024], ["O", 0.1716, 0.1061, 0.2916], ["O", 0.6492, 0.1574, 0.6816], ["O", 0.6839, 0.4474, 0.4945], ["O", 0.4011, 0.3877, 0.5379], ["O", 0.8959, 0.0204, 0.2308], ["O", 0.1275, 0.8939, 0.3346], ["O", 0.2747, 0.7038, 0.5395], ["O", 0.8304, 0.6749, 0.324], ["La", 0.4985, 0.2326, 0.6894], ["O", 0.4977, 0.4938, 0.4491], ["Si", 0.1425, 0.3831, 0.5622], ["O", 0.585, 0.507, 0.6145], ["O", 0.9091, 0.9255, 0.684], ["Si", 0.8575, 0.1319, 0.2476], ["O", 0.3606, 0.8487, 0.7941], ["Si", 0.1929, 0.1863, 0.6264], ["O", 0.683, 0.9012, 0.8896], ["O", 0.14, 0.1749, 0.6842], ["O", 0.8144, 0.4098, 0.6258], ["La", 0.0045, 0.7058, 0.3992], ["O", 0.4535, 0.2497, 0.7708], ["O", 0.0497, 0.1787, 0.4527], ["O", 0.9708, 0.7951, 0.47], ["O", 0.953, 0.4002, 0.8977], ["O", 0.8006, 0.7165, 0.7799], ["La", 0.1246, 0.8298, 0.6741], ["La", 0.8518, 0.2606, 0.7357], ["O", 0.6165, 0.4146, 0.3456], ["O", 0.1449, 0.0316, 0.6101], ["O", 0.4159, 0.7686, 0.4543], ["O", 0.2532, 0.5111, 0.5961], ["La", 0.2136, 0.3123, 0.7965], ["La", 0.498, 0.9652, 0.2654], ["O", 0.9349, 0.6148, 0.8262], ["Si", 0.8626, 0.8263, 0.4957], ["O", 0.1911, 0.4081, 0.5031], ["Si", 0.6858, 0.5752, 0.3511], ["O", 0.0871, 0.2631, 0.871], ["Si", 0.676, 0.1381, 0.8274], ["O", 0.5457, 0.2787, 0.5697], ["O", 0.8757, 0.1325, 0.3109], ["O", 0.3859, 0.0704, 0.3096], ["O", 0.5386, 0.7429, 0.8122], ["O", 0.12, 0.8228, 0.5656], ["O", 0.1094, 0.628, 0.6192], ["O", 0.8217, 0.1632, 0.8531], ["O", 0.9102, 0.1637, 0.6646], ["O", 0.3888, 0.7737, 0.6263], ["O", 0.5652, 0.748, 0.5692], ["La", 0.5242, 0.1946, 0.3806], ["Si", 0.6126, 0.2885, 0.513], ["La", 0.4353, 0.8257, 0.8703], ["O", 0.9693, 0.5305, 0.4686], ["Si", 0.7553, 0.0581, 0.3521], ["La", 0.3203, 0.0282, 0.8023], ["Si", 0.974, 0.3046, 0.8587], ["O", 0.708, 0.1048, 0.2354], ["O", 0.4436, 0.7807, 0.3544], ["O", 0.2006, 0.7012, 0.3927], ["La", 0.7771, 0.9118, 0.8096], ["O", 0.9619, 0.1138, 0.7563], ["Si", 0.2454, 0.052, 0.3332], ["O", 0.4917, 0.1948, 0.4741], ["La", 0.3537, 0.9233, 0.5049], ["La", 0.7034, 0.7249, 0.6551], ["O", 0.9725, 0.2862, 0.2298], ["Si", 0.098, 0.9484, 0.5556], ["La", 0.9257, 0.9123, 0.3], ["O", 0.1326, 0.2454, 0.5848], ["O", 0.8847, 0.6575, 0.6511], ["O", 0.7078, 0.8964, 0.3477], ["O", 0.2346, 0.8156, 0.2619], ["Si", 0.9276, 0.0485, 0.4261], ["O", 0.9341, 0.8958, 0.5503], ["Si", 0.479, 0.3759, 0.5855], ["O", 0.5372, 0.9759, 0.5623], ["O", 0.9592, 0.8522, 0.8515], ["O", 0.3067, 0.5468, 0.7648], ["O", 0.3448, 0.0115, 0.7073], ["La", 0.7552, 0.1744, 0.6064], ["O", 0.5515, 0.6869, 0.7192], ["O", 0.9915, 0.3633, 0.5599], ["O", 0.1903, 0.1136, 0.8415], ["Si", 0.2512, 0.656, 0.5983], ["O", 0.666, 0.0367, 0.7803], ["O", 0.7164, 0.2827, 0.8019], ["O", 0.7346, 0.2566, 0.5166], ["La", 0.9477, 0.5779, 0.558], ["Si", 0.6529, 0.5521, 0.4632], ["H", 0.1905, 0.8348, 0.2911], ["H", 0.2064, 0.2007, 0.2856], ["H", 0.9376, 0.3473, 0.229], ["H", 0.18, 0.7215, 0.2535], ["H", 0.1452, 0.1379, 0.8674], ["H", 0.2244, 0.945, 0.9067], ["H", 0.0512, 0.9235, 0.8583], ["H", 0.7319, 0.99, 0.9047]]}, "definitions": "The barrier for holes is the channel's valence edge less the insulator's, and that for electrons is the insulator's conduction edge less the channel's. By our own rule, the glass's valence edge passes over one filled level for every 20 anions, which in oxides usually puts it 0.2 to 0.7 eV under the highest, and with nitrogen can put it further. Its conduction edge passes over up to as many empty levels that are spread over fewer than ten atoms.", "run_times": ["r²SCAN and HSE06 on the channel in our DFT code, 2 runs (3 to 12 atoms): 24 to 45 s each on 16 vCPUs (AMD EPYC, Intel Xeon).", "melt, quench and vibrations of the glass with PET-MAD, 6 runs (99 atoms): 2,179 to 2,580 s each on 4 vCPUs (AMD EPYC).", "r²SCAN relaxation of the glass in our DFT code, 6 runs (99 atoms): 121 to 336 s each on 16 vCPUs (AMD EPYC, Intel Xeon).", "levels of the glass in our DFT code, once with HSE06 and twice with dielectric-dependent PBE0, 6 runs (99 atoms): 197 to 767 s each on 16 vCPUs (AMD EPYC, Intel Xeon).", "melt and quench of the film with PET-MAD, 16 runs (133 atoms): 1,903 to 3,085 s each on 4 vCPUs (AMD EPYC).", "relaxation of the sheet on the film with PET-MAD and D3, 16 runs (169 atoms): 377 to 664 s each on 4 vCPUs (AMD EPYC).", "r²SCAN+rVV10 relaxation of the stack in our DFT code, 16 runs (169 atoms): 89 to 166 s each on 16 vCPUs (AMD EPYC, Intel Xeon)."]}